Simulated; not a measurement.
{"formula": "YScC", "space_group": "P2_1/m", "property": "orbital make-up of the electronic states", "method": {"name": "r²SCAN+rVV10, with Löwdin's projections of the states", "program": "our DFT code", "known_error": "In our tests on 61 crystals, our DFT code and VASP agreed within 0.05 eV on a centre and 1 point on a share nine times in ten, but another choice of orbitals often changes a share by 10 to 60% of itself, and typically moves a centre by 0.1 eV, or by 0.3 for an early metal's d and 0.7 for a metal's p."}, "notes": ["Our DFT code projects the states on free atoms' orbitals, made orthogonal by Löwdin's method, and our own script averages over energy, so counts and shares are approximate.", "A shell's centre is the mean energy of the middle 80% of its filled states, over all its element's atoms, and its marks are the means around their 10% and 90% points. Its count includes its share of the bonds, so a formally empty shell has one too.", "Energies are from the Fermi level, and states are counted down to −17 eV. A shell may have gaps between its marks, so its centre is a mean and needn't be a level. Weight in a distant band can pull a mark far out, and the centre too.", "Densities of states are of both spins, and are converged to about 5%, except beside narrow peaks and in dips. Those at the Fermi level are averaged over about 0.1 eV, so beside a steep edge they take in its tail.", "The rest of the states lies in shells that aren't named, such as most elements' outer s, or in no orbital, as between the atoms. Most metals' empty p shells aren't projected on, so their neighbours' counts and shares take in part of that weight.", "The d shells of Y and Sc are wide enough to take in part of the neighbours' states, so their weight in the filled states and at the Fermi level can be too high."], "caution": "The crystal's structure or ground state is in some doubt; see the notes after the results.", "values": {"filled_shells": {"Y 4d": {"electrons_per_atom": 1.9, "centre_eV": null, "lower_mark_eV": null, "upper_mark_eV": -0.3}, "Sc 3d": {"electrons_per_atom": 1.6, "centre_eV": -1.85, "lower_mark_eV": null, "upper_mark_eV": -0.3}, "C 2p": {"electrons_per_atom": 3.5, "centre_eV": -2.23, "lower_mark_eV": -3.4, "upper_mark_eV": -1.3}}, "states_at_the_fermi_level_per_eV_per_atom": 0.43, "mean_states_per_eV_per_atom_in_ranges_from_the_fermi_level": {"−1.5 to 0 eV": 0.46, "−0.3 to 0 eV": 0.4, "0 to 0.3 eV": 0.55, "0 to 1.5 eV": 0.74}, "shares_at_the_fermi_level_percent": {"Y 4d": 46, "Sc 3d": 37, "C 2p": 5, "the rest": 12}, "states_at_the_fermi_level_per_eV_per_atom_of_its_element": {"Y 4d": 0.6, "Sc 3d": 0.48, "C 2p": 0.061}}, "structure": {"cell": {"a": 6.011, "b": 3.467, "c": 6.259, "beta": 110.09}, "sites": [["Y", "2e", 0.002, 0.25, 0.2703], ["Sc", "2e", 0.4917, 0.25, 0.7057], ["C", "2e", 0.7358, 0.25, 0.4949]], "relaxed_in": "r²SCAN+rVV10", "starting_structure": "a calculated one from the Alexandria database"}, "ground_state": {"method": "r²SCAN+rVV10", "program": "our DFT code", "energy_above_hull_meV_per_atom": 32, "magnetic_order": "ferromagnetic", "kind_of_order_is_decided_in_this_method": false}, "notes_on_the_results": {"notes": ["Part of Y 4d lies far down, among the s bands, which pull its lower mark down to −7.0 eV, and can pull its centre too, which comes out at −2.00 eV, so neither is given as a value.", "Part of Sc 3d lies far down, among the s bands, which pull its lower mark down to −6.2 eV, so that isn't given as a value.", "Within 1.5 eV of the Fermi level the density of states, per eV and atom and averaged over about 0.1 eV, is highest (1.08) at the lower end of that range. Within 1.5 eV of the Fermi level it is lowest (0.15) at −1.35 eV.", "The remaining notes are on the crystal's structure and ground state.", "Another structure of this formula, one from Alexandria in space group C2/m, lies 19 meV per atom below the crystal.", "The magnetic order is undecided, since no order with opposed spins was tried. DFT often gives a metal weak moments that the real one lacks, so this one's may not be real."]}, "run_times": {"this_property": ["Our DFT code, r²SCAN+rVV10 single point with density of states (6 atoms, 420 k-points, 2,508-point k-mesh for the density of states, spin-polarised): 43 s on 16 vCPUs (AMD EPYC)."]}}